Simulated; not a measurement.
{"formula": "La4SiTe3", "space_group": "P2/c", "property": "relaxed structure and formation energy", "method": {"name": "r²SCAN+rVV10", "program": "dft"}, "notes": ["A learned potential took the relaxation's first steps, and DFT finished it. No distortion of lower symmetry was looked for, except any that an order of spins or orbitals brings, so the crystal may be unstable against one.", "The values with spin–orbit coupling rest on a further run, with no atom moved. All the others leave it out.", "The hull is built from a list of measured and predicted phases of these elements, in the same method. Most of those were relaxed by a learned potential and then loosely by DFT, which in a few left the potential's cell as it was.", "The states at the Fermi level are averaged over about 0.1 eV.", "A label such as La1 counts that element's sites, in the structure's order.", "The formation energy is relative to double hcp La, diamond Si and trigonal Te."], "caution": "Some of these results are doubtful; see the notes after them.", "structure": {"cell": {"a": 7.911, "b": 9.084, "c": 7.812, "beta": 109.37}, "sites": [["La", "4g", 0.2275, 0.1134, 0.0007], ["La", "4g", 0.2371, 0.3579, 0.4846], ["Si", "2e", 0, 0.1255, 0.25], ["Te", "2e", 0, 0.623, 0.25], ["Te", "2f", 0.5, 0.3782, 0.25], ["Te", "2f", 0.5, 0.8747, 0.25]], "relaxed_in": "r²SCAN+rVV10", "before_relaxation": {"source": "a guess, made by putting other elements into another crystal's structure, and relaxing or resizing it with learned potentials", "space_group": "P2/c", "cell": {"a": 7.914, "b": 9.118, "c": 7.847, "beta": 109.52}, "sites": [["La", "4g", 0.2271, 0.1122, 0.0025], ["La", "4g", 0.2356, 0.359, 0.482], ["Si", "2e", 0, 0.1272, 0.25], ["Te", "2e", 0, 0.6253, 0.25], ["Te", "2f", 0.5, 0.378, 0.25], ["Te", "2f", 0.5, 0.8729, 0.25]]}}, "values": {"formation_energy_eV_per_atom": -1.651, "energy_above_hull_meV_per_atom": 1, "cohesive_energy_eV_per_atom": 5.31, "band_gap_eV": 0.0, "states_at_fermi_level_per_eV_per_atom": 0.43, "unenhanced_sommerfeld_coefficient_mJ_per_K2_per_mol_of_atoms": 1.02, "density_g_per_cm3": 6.06, "volume_Å3_per_atom": 33.1, "magnetic_order": "none", "formation_energy_with_spin_orbit_eV_per_atom": -1.647, "band_gap_with_spin_orbit_eV": 0.0, "states_at_fermi_level_with_spin_orbit_per_eV_per_atom": 0.43, "dimensions_of_bonding": 3, "is_polar": false, "nearest_neighbours_Å": {"La–Si": 3.01, "La–Te": 3.2}, "neighbours": {"La1": "2 Si at 3.06 and 3.07 Å and 4 Te at 3.22 to 3.38 Å", "La2": "1 Si at 3.01 Å and 5 Te at 3.20 to 3.39 Å", "Si": "6 La (2 at 3.01, 2 at 3.06 and 2 at 3.07 Å) [octahedron, angles 85 to 92°]", "Te1": "6 La (2 at 3.22, 2 at 3.23 and 2 at 3.24 Å)", "Te2": "6 La (2 at 3.20, 2 at 3.38 and 2 at 3.39 Å)", "Te3": "6 La (2 at 3.20, 2 at 3.22 and 2 at 3.36 Å)"}, "lowest_mixture_of_other_formulas": [{"formula": "La3SiTe2", "space_group": "Fddd", "share_of_atoms": 0.5, "formation_energy_eV_per_atom": -1.576, "structure_is_from": "Alexandria"}, {"formula": "La6SiTe5", "space_group": "C2/m", "share_of_atoms": 0.5, "formation_energy_eV_per_atom": -1.728, "structure_is_from": "Alexandria"}], "energy_above_that_mixture_meV_per_atom": 1}, "notes_on_the_results": {"notes": ["Through its 4 Te, La1 shares edges with 5 La, and corners with 10 La (La–Te–La 83 to 177°). Through its 5 Te, La2 shares edges with 8 La, and corners with 9 La (La–Te–La 83 to 177°). That count leaves out Si.", "Another structure of this formula, one from Alexandria in space group Cmmm, lies 3 meV per atom above the crystal, which counts as a tie, and has nearly the same volume.", "The relaxed crystal is itself among the listed phases, one built by analogy with a form of La₄GaTe₃.", "No lower state came from starting with parallel spins."], "on_the_method": {"known_error": "On compounds with a large volume per atom in our tests, it missed measured formation enthalpies by 0.06 eV per atom and volumes by 1.7% on average. Its competing phases and elements may have used any of our builds. Put on one zero, their energies agreed within 0.13 meV per atom in nine of ten, but about one magnetic run in fifty ended in another state."}}, "run_times": {"relaxation_and_ground_state": ["The learned potential PET-MAD, first guess at the structure, which DFT may not use (16 atoms): 10 s on 4 vCPUs (Intel Xeon).", "r²SCAN+rVV10 single point (16 atoms, 16 k-points, spin-polarised): 31 s on 4 vCPUs (Intel Xeon).", "r²SCAN+rVV10 single point, 4 runs (16 atoms): from 10 s (60 k-points, light settings) to 20 s (180 k-points) on 16 vCPUs (AMD EPYC), summing to 62 s.", "r²SCAN+rVV10 relaxation, 2 runs (16 atoms, 4 steps): 21 s (72 k-points) and 37 s (180 k-points) on 16 vCPUs (AMD EPYC).", "r²SCAN+rVV10 single point with band energies (16 atoms, 90 k-points, bands at 162 k-points): 40 s on 16 vCPUs (AMD EPYC).", "r²SCAN+rVV10 single point with density of states (16 atoms, 40 k-points, 320-point k-mesh for the density of states): 28 s on 16 vCPUs (AMD EPYC).", "r²SCAN+rVV10+SOC single point with density of states (16 atoms, 40 k-points, 320-point k-mesh for the density of states): 1.8 min on 16 vCPUs (AMD EPYC).", "Together these used 82 vCPU-minutes."]}}